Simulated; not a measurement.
{"formula": "Fe2RuSi", "space_group": "F-43m", "property": "orbital make-up of the electronic states", "method": {"name": "r²SCAN, with Löwdin's projections of the states", "program": "our DFT code", "known_error": "In our tests on 61 crystals, our DFT code and VASP agreed within 0.05 eV on a centre and 1 point on a share nine times in ten, but another choice of orbitals often changes a share by 10 to 60% of itself, and typically moves a centre by 0.1 eV, or by 0.3 for an early metal's d and 0.7 for a metal's p."}, "notes": ["Our DFT code projects the states on free atoms' orbitals, made orthogonal by Löwdin's method, and our own script averages over energy, so counts and shares are approximate.", "A shell's centre is the mean energy of the middle 80% of its filled states, over all its element's atoms, and its marks are the means around their 10% and 90% points. Its count includes its share of the bonds, so a formally empty shell has one too.", "Energies are from the Fermi level, and states are counted down to −12 eV, or −17 for Si 3p. A shell may have gaps between its marks, so its centre is a mean and needn't be a level. Weight in a distant band can pull a mark far out, and the centre too.", "Densities of states are of both spins, and are converged to about 5%, except beside narrow peaks and in dips. Those at the Fermi level are averaged over about 0.1 eV, so beside a steep edge they take in its tail.", "The rest of the states lies in shells that aren't named, such as most elements' outer s, or in no orbital, as between the atoms. Most metals' empty p shells aren't projected on, so their neighbours' counts and shares take in part of that weight.", "The remaining notes are on the crystal's structure and ground state.", "r²SCAN puts the magnetic metals Cr, Fe and Co too low in energy beside many of their compounds, so one that has been made can seem unstable, most of all where that element is among its competing phases.", "r²SCAN can give a metal moments that are too large, or that the real one lacks, and can choose the wrong order."], "structure": {"cell": {"a": 5.763}, "sites": [["Fe", "4a", 0, 0, 0], ["Fe", "4c", 0.25, 0.25, 0.25], ["Ru", "4b", 0.5, 0.5, 0.5], ["Si", "4d", 0.75, 0.75, 0.75]], "relaxed_in": "r²SCAN", "starting_structure": "a calculated one from the Open Quantum Materials Database"}, "values": {"filled_shells": {"Fe 3d": {"electrons_per_atom": 6.8, "centre_eV": -2.62, "lower_mark_eV": -5.0, "upper_mark_eV": -0.6}, "Ru 4d": {"electrons_per_atom": 7.6, "centre_eV": -3.1, "lower_mark_eV": -5.8, "upper_mark_eV": -0.7}, "Si 3p": {"electrons_per_atom": 3.0, "centre_eV": -4.71, "lower_mark_eV": -6.8, "upper_mark_eV": -1.8}}, "states_at_the_fermi_level_per_eV_per_atom": 0.47, "mean_states_per_eV_per_atom_in_ranges_from_the_fermi_level": {"−1.5 to 0 eV": 0.85, "−0.3 to 0 eV": 0.59, "0 to 0.3 eV": 0.44, "0 to 1.5 eV": 0.48}, "shares_at_the_fermi_level_percent": {"Fe 3d": 59, "Ru 4d": 27, "Si 3p": 5, "the rest": 9}, "states_at_the_fermi_level_per_eV_per_atom_of_its_element": {"Fe 3d": 0.55, "Ru 4d": 0.51, "Si 3p": 0.1}}, "ground_state": {"method": "r²SCAN", "program": "our DFT code", "energy_above_hull_meV_per_atom": 33, "magnetic_order": "ferromagnetic"}, "notes_on_the_results": {"notes": ["Within 1.5 eV of the Fermi level the density of states, per eV and atom and averaged over about 0.1 eV, is highest (1.45) at −0.70 eV. It stays above half of that from −1.13 to −0.28 eV. Within 1.5 eV of the Fermi level it is lowest (0.26) at +0.75 eV."]}, "run_times": {"this_property": ["Our DFT code, r²SCAN single point with density of states (4 atoms, 11×11×11 k-mesh, 20×20×20 k-mesh for the density of states, spin-polarised): 37 s on 4 vCPUs (AMD EPYC)."]}}